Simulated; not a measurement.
{"formula": "LaCuP2", "space_group": "Fmm2", "property": "electric field gradients and quadrupole couplings", "method": {"name": "r²SCAN", "program": "dft", "known_error": "In our tests on 74 crystals, 83 quadrupole couplings of various elements lay typically 10% from the measured ones, and within 25% four times in five, though small ones can be far off."}, "notes": ["The gradients are for atoms at rest. Vzz is the tensor's principal value of largest size. A coupling is the size of eQVzz/h, for the isotope's tabulated quadrupole moment Q (Stone, IAEA, INDC(NDS)-0833, 2021). A site's number counts its element's sites in the structure's order."], "caution": "Some of these results are doubtful; see the notes after them.", "values": {"sites": {"La": {"Vzz_1e21_V_per_m2": 1.81, "asymmetry": 0.48, "isotope": "139La", "quadrupole_coupling_size_MHz": 9.01, "highest_NQR_line_MHz": 1.88}, "Cu": {"Vzz_1e21_V_per_m2": 0.68, "asymmetry": 0.21, "Vzz_axis": "along b", "isotope": "63Cu", "quadrupole_coupling_size_MHz": 3.64, "highest_NQR_line_MHz": 1.83}, "P1": {"Vzz_1e21_V_per_m2": 0.65, "asymmetry": 0.49}, "P2": {"Vzz_1e21_V_per_m2": -13.0, "asymmetry": 0.26}}}, "structure": {"cell": {"a": 5.477, "b": 20.358, "c": 5.498}, "sites": [["La", "8c", 0, 0.1184, 0], ["Cu", "8b", 0.25, 0.25, 0.249], ["P", "8c", 0, 0.1814, 0.4994], ["P", "8d", 0.2038, 0, 0.2798]], "relaxed_in": "r²SCAN", "starting_structure": "a calculated one from the Alexandria database"}, "ground_state": {"method": "r²SCAN", "program": "dft", "energy_above_hull_meV_per_atom": 11, "magnetic_order": "none"}, "notes_on_the_results": {"notes": ["By Löwdin's projections, Cu's d orbitals hold 9.71 electrons, and dxy + dx²−y² − (dxz + dyz)/2 − dz² is +0.03, with z along the axis of Vzz. These counts move charge from anions to cations, so they compare only between sites with like neighbours, and to about 0.03 electron. A positive imbalance makes Vzz more positive, but uneven p orbitals, which aren't counted, often outweigh it.", "At La, P1 and P2, a coarser mesh of k-points may change the gradient by up to a quarter, or by 0.04 × 10²¹ V/m² where it is small.", "The remaining notes are on the crystal's structure and ground state.", "The crystal lies 11 meV per atom above another structure of this formula, one built by analogy in space group Pnma."]}, "run_times": {"this_property": ["r²SCAN single point with electric field gradients, 2 runs (8 atoms): 24 s (1,440 k-points) and 27 s (2,700 k-points) on 16 vCPUs (AMD EPYC).", "r²SCAN single point (8 atoms, 675 k-points): 43 s on 4 vCPUs (AMD EPYC).", "Together these used 16 vCPU-minutes."]}}